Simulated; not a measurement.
{"film": "W", "face": "W(110)", "precursor": "WCl5", "co_reactants": ["NH3", "H2"], "about": "A calculated cycle of thermal atomic layer deposition (ALD), in growth on one face of the film itself, so it says nothing of nucleation on another material. Its values are calculated, and use a measurement only where they say so. The precursor and the process may never have been tried, and volatility wasn't calculated. * marks an adsorbed species, (g) a gas and (s) a solid. Formulas show which atoms are joined, and no multiple bonds.", "caveat": "In rev-vdW-DF2's tests of this slab with Cl, CO and an adatom, a finer k-mesh than the energies' moved an energy of adsorption by up to 0.04 eV (2.1%), a wider cell (where the site was the same) by 0.010 eV (0.5%), and more held layers by 0.02 eV (0.8%), where the percentages are of those energies' mean size.", "series": ["Thermal ALD on W(110) with NH3 and then H2, in which the metal's precursor changes", "Thermal ALD on W(110) from WCl5, in which the co-reactant changes", "Thermal ALD from WCl5 and NH3 and then H2, in which the film or its face changes"], "conditions": "WCl5 at 10 Pa for 2 s, then NH3 at 100 Pa for 10 s, then H2 at 100 Pa for 10 s, each followed by 5 s in vacuum.", "method": {"slab": "The slab was cut from the crystal at rev-vdW-DF2's lattice (a = 3.172 Å), and is 6.7 Å thick, with its lowest 50% of atoms held.", "dft": "Plane-wave PAW DFT in our DFT code. Each adsorbed fragment and each step was calculated alone on a slab about 11 to 14 Å wide. Learned potentials proposed poses and paths, and rev-vdW-DF2 gave the structures and the adsorbates' harmonic vibrations. r²SCAN+rVV10, optB88-vdW and RPBE are single points on those. optB88-vdW is close kin to rev-vdW-DF2, so their agreement shows little. RPBE has no dispersion, and can leave a molecule unbound on those structures, which acts as a false barrier to its landing, so its kinetics means little for bulky precursors.", "network": "The steps were listed by rule: the loss of each ligand, the scissions of small fragments, chosen transfers of H and of ligands, and the ways to volatile products. A step outside that list may be faster. A metal complex or silane that any of our cycles doses is taken only in the pose in which it lands, even where a step makes it on the face. Some have a form that is lower by 0.2 to about 2 eV, so such a step can be far too slow.", "rates": "Harmonic transition-state theory, on the adsorbates' own modes less a saddle's lowest, with those under 50 cm⁻¹ raised to that, and ideal gases with their full entropy. There's no tunnelling, and equivalent paths count once. Diffusion and a molecule's landing in its adsorbed state are assumed to have no barrier. An atom joins or leaves a solid, with no barrier, as a bare adatom. On a flat face a lone one usually lies well above the solid, so the last ligand may leave more easily at a real step or island. A metal atom can also do so with one of the face's O, as at a kink, and in a further run with one halogen. Either can give etching, which may or may not be real. Where DFT's layers of a compound film's own elements, or of Al or Zn, gather into islands, atoms also pass straight between those and the solids, which can speed etching as well as growth, though a step's values are a lone adatom's. Other atoms first have to leave theirs.", "simulation": "Our own mean-field rate equations, with 15 sites a nm² and nothing fitted to measurements, ran from the clean face for up to 100 cycles. Residues can go on building up for thousands, so even a growth that isn't marked as still changing may later fall, or stop. By-products never return, one with a metal, Si or B but no C or H leaves no faster than its vapour pressure in that functional allows (where it isn't also a reactant, and the calculated solids and 100 Pa of O2 can make it up; RPBE's is often many powers of ten above the others', and can give false etching), and the face keeps its structure. In a cycle, residues stay on top and block the face, and a solid that their chemical potentials favour is only noted. The precursor was also run by itself, on the steps that all its cycles on this face share, and once more with its metal's carbides, nitrides, oxides and phosphides free to grow and one atomic layer of the film within reach. Any carbon of its own can also become graphite, with no barrier, in a third such run, and in no other. In those three its own O, and its N except on a nitride, are crowded as its other fragments are. No other solid has a surface of its own, so the model can miss the growth of an oxide that ends a real window. The cycles ended sooner only where they repeated exactly, or were very slow to integrate. Any others are marked as still changing if their deposit varied by over 5% plus 0.005 atoms a nm² in the last 30, unless they swing. A swing's mean can depend on the time steps. Bare foreign adatoms that are under 1e-20 a site name no solid, unless the face also holds islands of them, or bare carbon chains.", "crowding": "A fragment's binding weakens as in DFT's layers of it, or of one with the same two or more atoms other than H, and steeply beyond the densest, which a small cell can make too sharp for a large ligand. Any other, and NH3, is raised by the layer's spreading pressure times its van der Waals footprint, and if it's volatile by at most its binding. Any attraction in DFT's layers is left out, unless single atoms gather into islands. A gas with a calculated vapour pressure counts as volatile above 1e-4 Pa, a sharp switch that can itself start or stop the growth. Only this cycle's own layers lend their curves, so another cycle on this face may crowd the same fragment differently. A molecule that may lie on top of the layer takes almost no room, so one that evaporates slowly can pile up past a layer. A metal complex's saddle is raised as its reactants are, and any other by the mean of its two sides. There are no hydrogen bonds between unlike species, so NH3 and H2O are hindered too much. In 5678 of our rev-vdW-DF2 calculations of a fragment or a saddle in a layer of another, made after this rule was chosen, the mean rise was 0.52 eV, and 0.80 eV by this rule, whose mean error was 0.50 eV (77% of the rises' mean size). 40% of those layers were of O, CO, Cl or F, and 75% on pure metals. A full layer can jam, since a step's products need their whole size in it, which can give a false lack of growth. Growth can be very sensitive to those sizes: making one residue 7% smaller cut one cycle's a hundredfold, and giving fragments that differ only in H their own sizes, in place of one, moved some onsets by over 200 K, in several functionals alike. The model also assumes that H crowds only H, that bare metal atoms crowd only each other, that a co-reactant's own O, N, halogen, Si, B, Al or Zn species crowd only each other (but for O beside a halide or oxide precursor), and that all the rest crowd each other. In DFT's layers those groups do crowd each other. The assumption stands in for a real layer's defects and for reactions on top of it, so the groups' amounts can add up to more than a real face holds. One further run has a single group."}, "checks_against_measurements": ["This model missed our pass mark against published processes (70% of each outcome right, and temperatures within 50 K, better than guessing their median and 75% in order). So did an earlier version, whose cases guided its changes. It ran at its own doses, on flat faces, and is fitted to no case, but wasn't built blind to any. Growth counted, self-limited or not, at any temperature that the paper tried, unless one foreign solid stayed favoured. The figures are rev-vdW-DF2's. Its new cases are too few for a pass. Of 6 processes that grew the metal, it grew it in 3, but all of those are just old cases with one more dose. In 6 that grew an oxide or a nitride, it grew no metal, but nothing else either. For 7 precursors, its temperatures of decomposition were a mean 219 K from the published ones (42% of the absolute temperature; +162 K with its sign), or 120 K (23%; +40 K) if their carbon can become graphite, against 85 K for guessing their median. Many of the published ones are only upper bounds, and one is disputed. On the old cases, which are no test of the changes, it grew the metal in 19 of the 24 that did (RPBE in 4, and rev-vdW-DF2 in 2 if every adsorbate crowds every other), and wrongly in 3 of the 11 that didn't. It was off by 78 K (16%; +58 K) in 18 lowest reported temperatures of growth, against 47 K for guessing, and by 267 K (50%; +255 K) in 8 of decomposition, or 126 K (24%; +37 K) with graphite, against 86 K. Temperatures outside 50 to 650 °C count as those ends, and without graphite 9 of the 15 precursors didn't decompose below 650 °C. Most of the processes that grew the metal burn the ligands of Ru, Rh or Ir, and none confirms the model's growth from a chloride, or of a silicide or an aluminide.", "The model also missed our pass mark on published processes for Co, Cu, Ni, Pt, W and four nitrides, with no silicide or aluminide among them. They were listed beforehand, but the model was then changed after runs on closely related cycles, and a few weren't calculated. In rev-vdW-DF2 it grew the metal in 13 of 15 that did (7 if every adsorbate crowds every other, and 4 in RPBE), though two of those were only a Cu precursor's own decomposition. The count stayed at 13 until more of nitrogen's steps were added, which made it 14, but that came after these results had been seen, so the gain is no test. It grew the metal in just 2 of 12 more that had been set aside as poorer tests. It grew a conducting nitride in 2 of 10 that did, and only from 450 °C. Of 28 that gave an oxide, another nitride or nothing, it wrongly grew the conductor in 11 (4 with that crowding), and nothing in 14. With O₂ or O₃ as the only co-reactant, all 12 processes of Co, Cu, Ni and W really gave oxides, but it gave the metal in 7. It was off by a mean 122 K (23% of the absolute temperature; +89 K with its sign) in 11 lowest reported temperatures of growth, most of all on the nitrides, against 79 K for guessing their median. In 11 temperatures of decomposition, many only bounds and none on Cu or Ni, it was off by 264 K (51%; +264 K), or 135 K (26%; +84 K) with graphite, against 66 K. Those figures count as 650 °C the 2 that didn't grow below that, and the 7 that didn't decompose (1 with graphite).", "Against the tabulated enthalpies of 26 whole reactions of 12 precursors (halides, carbonyls and RuO₄), for each molecule of precursor, the mean absolute error was 1.57 eV (47% of the mean size) in rev-vdW-DF2, 1.59 (47%) in r²SCAN+rVV10, 1.94 (57%) in optB88-vdW and 1.76 (52%) in RPBE. Every one was too far uphill in every method, so the methods' spread doesn't show this error. VASP repeated three of them in all but RPBE, and was a further 0.05 to 0.36 eV uphill (2% to 13% of the error). In rev-vdW-DF2, 93 differences between them of over 0.3 eV (5.1 on average) were 15% off, and 95% had the right sign. So rev-vdW-DF2 missed our pass mark (0.5 eV and 15%). For 3 that burn two precursors' ligands, the mean absolute error was 5.53 eV (8.9% of the mean size) in rev-vdW-DF2, 4.46 (7.1%) in r²SCAN+rVV10, 5.67 (9.1%) in optB88-vdW and 4.88 (7.8%) in RPBE. So rev-vdW-DF2 missed our pass mark (the same).", "Against 15 barriers of small molecules on Ru, Rh, Ir and NiAl, derived from measurements (three are those of functionals that match molecular beams, one of them RPBE), the mean absolute error was 0.41 eV (46% of the mean size) in rev-vdW-DF2, 0.50 (55%) in r²SCAN+rVV10, 0.35 (39%) in optB88-vdW and 0.16 (18%) in RPBE. On average rev-vdW-DF2 put the 7 from the gas 0.56 eV (77%) too low, the 5 splittings on the surface 0.29 eV (31%) too low and the 3 recombinations 0.28 eV (22%) too high. In rev-vdW-DF2, 29 differences between them of over 0.2 eV (0.87 on average) were 58% off, and 86% had the right sign. So rev-vdW-DF2 missed our pass mark (0.2 eV and 25%, with differences under 50% off and 85% right in sign). RPBE met it. Trends between faces are barely tested. No measured case had a halogen, a precursor or a large ligand, or was on Mo or a silicide.", "Against 9 binding energies of H, O and small molecules on Ru, Rh and Ir, derived from measurements, the mean absolute error was 0.33 eV (29% of the mean size) in rev-vdW-DF2, 0.49 (43%) in r²SCAN+rVV10, 0.33 (29%) in optB88-vdW and 0.29 (25%) in RPBE. In rev-vdW-DF2, all of them were too strong. RPBE's error is mostly that of NH₃ and two alkanes, which it binds too weakly or not at all. In rev-vdW-DF2, 7 differences between them of over 0.2 eV (0.61 on average) were 25% off, and 100% had the right sign. So rev-vdW-DF2 missed our pass mark (0.2 eV and 25%, with differences under 50% off and 85% right in sign). Trends between faces are barely tested. No measured case had a halogen, a precursor or a large ligand, or was on Mo or a compound."], "this_network": {"fragments": 21, "steps": {"with a saddle": 25, "with an estimated top": 4, "dropped, since a fragment of theirs falls apart by itself": 1, "left out for want of a value": 1}, "layers": 6, "left_out": ["H2* + Cl* → HCl* + H*"]}, "how_steps_are_given": "Each functional's list is the reaction energy and the barrier (electronic, in eV), and log10 of the rate constant per second at 200, 300 and 400 °C. All are for the bare face, and count from reactants that lie apart, so crowding changes them. A rate is the constant times each reactant's coverage, and a landing's is for one site at its dose's pressure. The bonds and the prefactor are rev-vdW-DF2's, and the prefactor goes with the electronic barrier at 300 °C. The lists of fastest steps rank only scissions, chosen transfers and desorption, and not additions or most other reverse steps, which may be faster.", "cycle": {"simulation": "rev-vdW-DF2's at 400 °C", "outcome": "self-limited growth", "its last cycle's balance for each W atom, to two figures, without traces but with side reactions, which an endless supply of gas can make huge": "6.2 WCl5(g) + 49 NH3(g) → W(s) + 5.2 WCl4(g) + 1.8 Cl2(g) + 70 H2(g) + 24 N2(g) + 6.6 HCl(g)", "doubt": "For its gases to leave at 400 °C, the model's crowding has to weaken their binding: WCl4's by at least 2.8 eV and Cl2's by at least 3.4 eV. On a real face they may stay, or react in another way.", "route": "One closed route along that cycle's net flows, for one unit of W. Others run beside it, so its net reaction needn't be the balance. On balance this route takes up no NH3.", "net": {"reaction": "WCl5(g) + 5/2 H2(g) → W(s) + 5 HCl(g)", "electronic energy, and free energy at 200, 300 and 400 °C with each gas at 1 bar, in eV": {"rev-vdW-DF2": [0.7, -0.3, -0.51, -0.72], "r²SCAN+rVV10": [0.76, -0.25, -0.45, -0.66], "optB88-vdW": [1.07, 0.07, -0.14, -0.35], "RPBE": [0.53, -0.47, -0.68, -0.89]}, "agreement": "The functionals agree on the sign at 300 °C, where they differ by up to 0.54 eV, or 121% of its mean size.", "by_other_methods": {"about": "Enthalpy at 298 K, partly from measurement. The gases and the solid's free atoms are in each method, in Gaussians, with rev-vdW-DF2's vibrations. The atoms condense by their elements' measured enthalpies of sublimation (CRC Handbook, 2000), and a compound forms from its elements in rev-vdW-DF2. It has no spin–orbit coupling, whose lowering of a heavy atom would put deposition further downhill. No rate or simulation uses it. Against the tabulated enthalpies of 12 reductions of gaseous halides and oxides by H₂, the mean absolute error was 0.46 eV (20% of the mean size) in ωB97M-V, 0.55 (23%) in ωB97M(2) and 0.35 (15%) in CCSD(T). So ωB97M-V missed our pass mark (0.5 eV and 15%). On the 26 reactions by which the slabs' methods were checked, the mean absolute error was 0.72 eV (21% of the mean size) in ωB97M-V, 0.85 (25%) in ωB97M(2) and 0.32 (9.4%) in CCSD(T). On the 3 that burn ligands, the mean absolute error was 1.68 eV (2.7% of the mean size) in ωB97M-V, 1.68 (2.7%) in ωB97M(2) and 0.32 (2.1%) in CCSD(T) (on the 1 that gave a value). No scored case had Rh or Ir.", "enthalpy_at_25_°C_eV": {"CCSD(T)": -0.13, "ωB97M-V": -0.28, "ωB97M(2)": 0.24}}}, "doses": [{"dose": "WCl5", "sum": "WCl5(g) → W(s) + 5 Cl*", "steps": [{"step": "WCl5(g) → WCl5*", "rev-vdW-DF2": [-5.7, 0.0, 3.6, 3.6, 3.6], "r²SCAN+rVV10": [-6.14, 0.0, 3.6, 3.6, 3.6], "optB88-vdW": [-5.54, 0.0, 3.6, 3.6, 3.6], "RPBE": [-3.6, 0.0, 3.6, 3.6, 3.6]}, {"step": "WCl5* → WCl4* + Cl*, with no saddle by assumption", "note": "Many starts of WCl5* fell apart as they relaxed on the learned potential PET-MAD, so the simulation lets it split and rejoin with no saddle, beside any path that has one. DFT didn't test that.", "reaction_energy_eV": {"rev-vdW-DF2": -0.87, "r²SCAN+rVV10": -0.96, "optB88-vdW": -0.84, "RPBE": -0.74}}, {"step": "WCl4* → WCl3* + Cl*", "note": "In DFT further bonds parted beyond its top.", "rev-vdW-DF2": [-0.52, 0.02, 12.6, 12.6, 12.6], "r²SCAN+rVV10": [-0.58, 0.0, 12.8, 12.8, 12.8], "optB88-vdW": [-0.53, 0.03, 12.5, 12.5, 12.6], "RPBE": [-0.84, 0.07, 12.1, 12.2, 12.3], "bonds_at_the_saddle": "W–Cl 2.79 Å", "log10_prefactor": 12.8}, {"step": "WCl3* → WCl2* + Cl*", "rev-vdW-DF2": [-0.89, 0.41, 8.5, 9.3, 9.8], "r²SCAN+rVV10": [-1.0, 0.43, 8.3, 9.1, 9.6], "optB88-vdW": [-0.84, 0.41, 8.5, 9.3, 9.8], "RPBE": [-0.68, 0.56, 6.9, 7.9, 8.6], "bonds_at_the_saddle": "W–Cl 2.46 Å", "log10_prefactor": 12.8}, {"step": "WCl2* → WCl* + Cl*", "rev-vdW-DF2": [0.08, 0.74, 5.3, 6.7, 7.7], "r²SCAN+rVV10": [-0.05, 0.8, 4.7, 6.2, 7.3], "optB88-vdW": [0.09, 0.75, 5.3, 6.7, 7.7], "RPBE": [-0.1, 0.79, 4.8, 6.3, 7.3], "bonds_at_the_saddle": "W–Cl 3.09 Å", "log10_prefactor": 13.2}, {"step": "WCl* → W* + Cl*", "rev-vdW-DF2": [-0.03, 0.47, 7.5, 8.4, 9.0], "r²SCAN+rVV10": [-0.03, 0.55, 6.6, 7.6, 8.3], "optB88-vdW": [0.03, 0.49, 7.3, 8.2, 8.8], "RPBE": [0.32, 0.77, 4.3, 5.7, 6.7], "bonds_at_the_saddle": "W–Cl 2.92 Å", "log10_prefactor": 12.5}, {"step": "W* → W(s)", "reaction_energy_eV": {"rev-vdW-DF2": -1.3, "r²SCAN+rVV10": -1.36, "optB88-vdW": -1.22, "RPBE": -1.2}}]}, {"dose": "H2", "sum": "5/2 H2(g) + 5 Cl* → 5 HCl(g)", "steps": [{"step": "H2(g) → H2*", "times": "5/2", "rev-vdW-DF2": [-0.43, 0.0, 5.8, 5.7, 5.7], "r²SCAN+rVV10": [-0.58, 0.0, 5.8, 5.7, 5.7], "optB88-vdW": [-0.37, 0.0, 5.8, 5.7, 5.7], "RPBE": [-0.25, 0.0, 5.8, 5.7, 5.7]}, {"step": "H2* → 2 H*", "times": "5/2", "rev-vdW-DF2": [-1.03, 0.04, 13.0, 13.1, 13.0], "r²SCAN+rVV10": [-1.21, 0.02, 13.0, 13.1, 13.1], "optB88-vdW": [-1.0, 0.06, 12.9, 12.9, 12.9], "RPBE": [-1.01, 0.05, 13.0, 13.0, 13.0], "bonds_at_the_saddle": "H–H 1.05 Å", "log10_prefactor": 13.4}, {"step": "Cl* + H* → HCl*", "times": "5", "rev-vdW-DF2": [2.37, 2.38, -10.8, -6.2, -2.9], "r²SCAN+rVV10": [2.64, 2.66, -13.6, -8.5, -4.9], "optB88-vdW": [2.33, -10.2, -5.7, -2.5], "RPBE": [2.18, 2.19, -8.7, -4.5, -1.5], "bonds_at_the_saddle": "Cl–H 1.32 Å", "log10_prefactor": 14.8}, {"step": "HCl* → HCl(g)", "times": "5", "rev-vdW-DF2": [0.34, 0.34, 10.9, 11.4, 11.7], "r²SCAN+rVV10": [0.43, 0.43, 10.0, 10.6, 11.1], "optB88-vdW": [0.35, 0.35, 10.8, 11.3, 11.6], "RPBE": [-0.07, 0.0, 13.0, 13.1, 13.1], "log10_prefactor": 14.4}]}]}, "competing_reactions": {"fastest_steps_of_each_reactant_and_ligand": {"WCl5*": [{"step": "WCl5* → WCl4* + Cl*, with no saddle by assumption", "values": "as above"}, {"step": "WCl5* → WCl4* + Cl*", "rev-vdW-DF2": [-0.87, 0.1, 11.7, 11.9, 12.0], "r²SCAN+rVV10": [-0.96, 0.07, 12.1, 12.2, 12.3], "optB88-vdW": [-0.84, 0.11, 11.6, 11.8, 12.0], "RPBE": [-0.74, 0.13, 11.4, 11.6, 11.8], "bonds_at_the_saddle": "W–Cl 2.78 Å", "log10_prefactor": 12.8}, {"step": "WCl5* + H* → WCl4* + HCl*", "note": "Its top isn't a converged saddle, but is held where a learned potential's was.", "rev-vdW-DF2": [1.51, -5.0], "r²SCAN+rVV10": [1.68, 2.44, -10.7, -6.0, -2.8], "optB88-vdW": [1.48, 2.29, -9.0, -4.7, -1.6], "RPBE": [1.44, 2.26, -8.7, -4.4, -1.4], "log10_prefactor": 15.4}, {"step": "WCl5* → WCl5(g)", "rev-vdW-DF2": [5.7, 5.7, -41.7, -31.3, -24.0], "r²SCAN+rVV10": [6.14, 6.14, -46.4, -35.2, -27.3], "optB88-vdW": [5.54, 5.54, -40.0, -29.9, -22.8], "RPBE": [3.6, 3.6, -19.3, -12.8, -8.3], "log10_prefactor": 18.8}], "NH3*": [{"step": "NH3* + N* → NH2* + NH*", "rev-vdW-DF2": [-0.66, 0.54, 7.7, 8.4, 8.9], "r²SCAN+rVV10": [-0.66, 0.58, 7.2, 8.0, 8.6], "optB88-vdW": [-0.64, 0.56, 7.4, 8.2, 8.7], "RPBE": [-0.48, 0.65, 6.5, 7.4, 8.1], "bonds_at_the_saddle": "N–H 1.23 Å, N–H 1.42 Å", "log10_prefactor": 13.1}, {"step": "NH3* → NH2* + H*", "rev-vdW-DF2": [-0.87, 0.86, 4.8, 6.1, 7.0], "r²SCAN+rVV10": [-1.01, 0.85, 4.9, 6.1, 7.0], "optB88-vdW": [-0.84, 0.92, 4.1, 5.5, 6.5], "RPBE": [-0.72, 1.0, 3.3, 4.8, 5.9], "bonds_at_the_saddle": "N–H 1.33 Å", "log10_prefactor": 13.6}, {"step": "NH3* → NH3(g)", "rev-vdW-DF2": [1.21, 1.21, 3.5, 5.5, 6.9], "r²SCAN+rVV10": [1.33, 1.33, 2.2, 4.4, 6.0], "optB88-vdW": [1.2, 1.2, 3.6, 5.6, 7.0], "RPBE": [0.76, 0.76, 8.3, 9.5, 10.3], "log10_prefactor": 16.2}], "H2*": [{"step": "H2* → 2 H*", "values": "as above"}, {"step": "H2* → H2(g)", "rev-vdW-DF2": [0.43, 0.43, 10.3, 11.0, 11.5], "r²SCAN+rVV10": [0.58, 0.58, 8.8, 9.7, 10.4], "optB88-vdW": [0.37, 0.37, 11.0, 11.5, 11.9], "RPBE": [0.25, 0.25, 12.2, 12.6, 12.8], "log10_prefactor": 14.8}]}, "the_precursor_alone": {"about": "One dose and purge of the precursor on the clean face at 400 °C, in rev-vdW-DF2's simulation.", "gases_given_off_less_taken_up_per_nm2": {"WCl5(g)": -5.9, "WCl4(g)": 4.0, "Cl2(g)": 1.4}, "left_on_each_nm2": {"Cl*": 10}, "doubt": "For its gases to leave at 400 °C, the model's crowding has to weaken their binding: WCl4's by at least 2.8 eV and Cl2's by at least 3.4 eV. On a real face they may stay, or react in another way.", "one_of_its_routes": "WCl5(g) → WCl4(g) + Cl*", "steps": [{"step": "WCl5(g) → WCl5*", "values": "as above"}, {"step": "WCl5* → WCl4* + Cl*, with no saddle by assumption", "values": "as above"}, {"step": "WCl4* → WCl4(g)", "rev-vdW-DF2": [5.45, 5.45, -38.6, -28.6, -21.7], "r²SCAN+rVV10": [5.6, 5.6, -40.1, -29.9, -22.8], "optB88-vdW": [5.3, 5.3, -36.9, -27.3, -20.5], "RPBE": [3.36, 3.36, -16.3, -10.2, -6.0], "log10_prefactor": 19.3}]}, "by_thermodynamics": {"about": "Each reactant's most favourable overall reaction by itself or with the film, whatever its rate, among the calculated solids and this network's gases, by rev-vdW-DF2's free energy at 300 °C.", "WCl5": "none", "NH3": {"reaction": "2 W(s) + NH3(g) → W2N(s) + 3/2 H2(g)", "electronic energy, and free energy at 200, 300 and 400 °C with each gas at 1 bar, in eV": {"rev-vdW-DF2": [0.04, -0.4, -0.43, -0.46], "r²SCAN+rVV10": [0.22, -0.22, -0.25, -0.29], "optB88-vdW": [-0.04, -0.48, -0.51, -0.54], "RPBE": [0.71, 0.27, 0.24, 0.21]}, "agreement": "The functionals disagree on the sign at 300 °C, where they differ by up to 0.75 eV, or 210% of its mean size."}, "H2": "none"}, "decomposition_in_the_gas": {"method": "Single points in Gaussian bases in our DFT code, on PBE0-D3(BJ) structures, for the single steps that a search with the learned potential OrbMol-v2 found likeliest. Saddles have transition-state theory's rates, and bonds that break without one a ceiling, from rejoining at every collision. The rates are for 10 Pa of the vapour in 100 Pa of N2, and are forward ones alone, so less is lost where the products rejoin. Surfaces, chains and routes of several steps aren't counted, and can be far faster. Against 5 measured rates of silanes' and aluminium alkyls' eliminations at high pressure, the rates were off by a mean factor of 18.1 in ωB97M-V, 19.8 in PBE0-D3(BJ) and 86.0 in r²SCAN-D4. As free-energy barriers, in ωB97M-V, 8 differences between them of over 0.2 eV (0.68 on average) were 29% off, and 100% had the right sign. So ωB97M-V missed our pass mark (tenfold, with differences under 50% off and 85% right in sign). No transition metal's rate was checked, nor the slowing at low pressure. These rates aren't in the simulation.", "WCl5": {"fastest_at_400_°C": "WCl5 → WCl4 + Cl", "log10 of a ceiling on the calculated channels' forward rate per second at 200, 300 and 400 °C": {"ωB97M-V": [-11.3, -6.5, -3.4], "PBE0-D3(BJ)": [-12.7, -7.7, -4.2], "r²SCAN-D4": [-14.1, -8.8, -5.2], "ωB97M(2)": [-12.9, -7.8, -4.4], "CCSD(T)": [-11.7, -6.9, -3.6]}}, "NH3": {"fastest_at_400_°C": "NH3 → NH2 + H", "log10 of a ceiling on the calculated channels' forward rate per second at 200, 300 and 400 °C": {"ωB97M-V": [-38.2, -29.6, -23.6], "PBE0-D3(BJ)": [-36.8, -28.6, -22.7], "r²SCAN-D4": [-36.3, -28.1, -22.3], "ωB97M(2)": [-38.4, -29.8, -23.8], "CCSD(T)": [-37.9, -29.4, -23.5]}}, "H2": {"fastest_at_400_°C": "H2 → 2 H", "log10 of a ceiling on the calculated channels' forward rate per second at 200, 300 and 400 °C": {"ωB97M-V": [-39.8, -31.6, -25.8], "PBE0-D3(BJ)": [-38.0, -30.1, -24.5], "r²SCAN-D4": [-39.4, -31.3, -25.6], "ωB97M(2)": [-39.8, -31.6, -25.8], "CCSD(T)": [-40.2, -31.9, -26.1]}}}}, "simulated_growth": {"about": "Simulated every 25 °C. Growth is the metal's atoms a nm² in the last cycle, and counts from 0.15. It's unlimited, as in chemical vapour deposition, if it's over 30 or if a dose of the precursor by itself still deposits over a quarter as much after 200 to 1,900 s of it, on the shared steps, which lack any traps or routes that this cycle's add. That deposit may then still be changing, by tenfold or more. What one reactant deposits otherwise is named at about that share, and etching is a net loss of the metal. Such rates assume an endless supply of gas. Self-limited growth needn't be saturated, since the cycle may clear the residues that stop a reactant by itself. A window is where growth is self-limited, the metal's share of the deposit is within 9 at.% of the film's, the precursor doesn't go on depositing with its residues, and no foreign solid is named. One is named only if it's favoured at the end of every dose (in unlimited growth, of the precursor's), among the elements and the incomplete set of compounds, nearly all binary, that were calculated. The face also has to hold over one atom a nm² of each of its foreign elements, even if only in whole ligands, so a solid may be favoured within a window too. Of several, the one that gains most for each of its atoms is named, though another may be more stable. All four functionals put every checked deposition from a halide, a carbonyl or RuO4 too far uphill, by about half of its enthalpy's mean size, so a lack of growth, or etching, may be false even where they agree.", "doubt": "Its outcome depends on steps whose tops weren't found. WCl4 leaves as fast as its vapour pressure in the model allows at 125 °C in rev-vdW-DF2; 75 °C in r²SCAN+rVV10; 150 °C in optB88-vdW. That rate is an upper bound, and the pressure can be several powers of ten off, so any etching, onset or end of growth there is unsure. Near or below the simulated amounts of NH* and N*, DFT's layers rebuild the face or react, so their saturation is unsure, and a real face may go on reacting.", "rev-vdW-DF2": {"outcomes": {"50 to 75 °C": "no growth of W", "100 to 175 °C": "no growth of W, with solid W2N favoured", "200 to 350 °C": "no growth of W", "375 to 650 °C": "self-limited growth"}, "°C": [100, 150, 200, 250, 300, 350, 400], "W in a cycle": [0, 0, 0, 0, 0, 0.12, 0.78], "W from the precursor alone": [0, 0, 0, 0, 0, 0, 0], "at_350_°C_where_the_cycles_give_no_growth": {"left_on_each_nm2": {"N*": 8.8, "Cl*": 8.4}, "most_limiting_step": "Cl* + H* → HCl*, in the dose and purge of H2. Its barrier on the bare face is 2.38 eV. Made ten times faster both ways, it raises the growth a few cycles later from 0.12 to 0.57, the most of 12 tried that pile up no residue. Over the last 20 of 200 more cycles the mean growth is 0.57 with that haste, and 0.12 without."}}, "r²SCAN+rVV10": {"outcomes": {"50 to 100 °C": "no growth of W", "125 °C": "no growth of W, with solid WCl4 favoured", "150 °C": "no growth of W, with solid WCl3 favoured", "175 to 200 °C": "no growth of W, with solid W2N favoured", "225 to 400 °C": "no growth of W", "425 to 650 °C": "self-limited growth"}, "°C": [100, 150, 200, 250, 300, 350, 400], "W in a cycle": [0, 0, 0, 0, 0, 0, 0.15], "W from the precursor alone": [0, 0, 0, 0, 0, 0, 0], "at_400_°C_where_the_cycles_give_no_growth": {"left_on_each_nm2": {"N*": 8.8, "Cl*": 8.6}, "most_limiting_step": "Cl* + H* → HCl*, in the dose and purge of H2. Its barrier on the bare face is 2.66 eV. Made ten times faster both ways, it raises the growth a few cycles later from 0.15 to 0.53, the most of 13 tried that pile up no residue. Over the last 20 of 200 more cycles the mean growth is 0.53 with that haste, and 0.15 without."}}, "optB88-vdW": {"outcomes": {"50 to 75 °C": "no growth of W", "100 to 225 °C": "no growth of W, with solid W2N favoured", "250 to 350 °C": "no growth of W", "375 to 625 °C": "self-limited growth", "650 °C": "etching"}, "°C": [100, 150, 200, 250, 300, 350, 400], "W in a cycle": [0, 0, 0, 0, 0, 0.064, 0.74], "W from the precursor alone": [0.0057, 0.015, 0, 0, 0, 0, 0], "at_350_°C_where_the_cycles_give_no_growth": {"left_on_each_nm2": {"N*": 8.7, "Cl*": 8.5}, "most_limiting_step": "Cl* + H* → HCl*, in the dose and purge of H2. Its barrier on the bare face is 2.33 eV. Made ten times faster both ways, it raises the growth a few cycles later from 0.064 to 0.48, the most of 14 tried that pile up no residue. Over the last 20 of 200 more cycles the mean growth is 0.48 with that haste, and 0.064 without."}}, "RPBE": {"outcomes": {"50 to 325 °C": "no growth of W", "350 to 375 °C": "self-limited growth", "400 to 425 °C": "no growth of W", "450 to 650 °C": "etching"}, "°C": [100, 150, 200, 250, 300, 350, 400], "W in a cycle": [0, 0, 0, 0, 0.037, 0.17, 0.028], "W from the precursor alone": [0, 0, 0, 0, 0, -0.014, -0.4], "at_325_°C_where_the_cycles_give_no_growth": {"left_on_each_nm2": {"N*": 7.9, "Cl*": 5.1}, "most_limiting_step": "WCl* → W* + Cl*, in the dose and purge of WCl5. Its barrier on the bare face is 0.77 eV. Made ten times faster both ways, it raises the growth a few cycles later from 0.087 to 0.33, the most of 16 tried that pile up no residue. Over the last 20 of 200 more cycles the mean growth is 0.33 with that haste, and 0.087 without. It makes a bare adatom, which real growth may not need."}}, "rev-vdW-DF2, if every adsorbate crowds every other": {"50 to 125 °C": "no growth of W", "150 to 175 °C": "no growth of W, with solid WCl4 favoured", "200 °C": "no growth of W, with solid WCl3 favoured", "225 to 375 °C": "no growth of W", "400 to 600 °C": "self-limited growth", "625 °C": "no growth of W", "650 °C": "etching"}, "rev-vdW-DF2, if a metal atom can join or leave the film with one halogen, as at a kink": {"50 to 75 °C": "no growth of W", "100 to 175 °C": "no growth of W, with solid W2N favoured", "200 to 300 °C": "no growth of W", "325 to 600 °C": "self-limited growth", "625 to 650 °C": "etching"}}, "one_simulated_cycle": {"about": "Cycle 3 of rev-vdW-DF2's simulation at 400 °C, on each nm². Only the largest amounts are given.", "doses": [{"dose": "WCl5", "gases_given_off_less_taken_up": {"WCl5(g)": -4.8, "WCl4(g)": 4.0, "Cl2(g)": 1.4, "N2(g)": 0.056}, "left_after_its_purge": {"Cl*": 10, "N*": 7.7}}, {"dose": "NH3", "gases_given_off_less_taken_up": {"H2(g)": 56, "NH3(g)": -38, "N2(g)": 19, "HCl(g)": 0.83}, "left_after_its_purge": {"Cl*": 9.7, "N*": 8.2}}, {"dose": "H2", "gases_given_off_less_taken_up": {"HCl(g)": 4.2, "H2(g)": -2.1, "N2(g)": 0.2}, "left_after_its_purge": {"N*": 7.8, "Cl*": 5.5}}]}, "simulated_window_up_to_400_°C": {"rev-vdW-DF2": "375 to 400 °C", "r²SCAN+rVV10": "none", "optB88-vdW": "375 to 400 °C", "RPBE": "350 to 375 °C", "agreement": "The functionals disagree on whether there is one.", "rev-vdW-DF2, if every adsorbate crowds every other": "400 °C", "rev-vdW-DF2, if the steps whose tops weren't found have no barrier": "300 to 400 °C", "rev-vdW-DF2, if a metal atom can join or leave the film with one halogen, as at a kink": "325 to 400 °C", "caveat": "Within rev-vdW-DF2's window, a long dose of the precursor by itself favours solid WCl3. It might go on decomposing on that solid, which the model can't show, so a real window may end far lower.", "solids_within_a_cycle": "At 400 °C rev-vdW-DF2 favours solid WCl3 after WCl5, by 0.07 eV an atom. The model keeps such atoms on top, for another dose to remove, so a real film may be less pure, or that solid."}}